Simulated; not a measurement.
{"formula": "KNb13O33", "space_group": "C2/m", "property": "Bader charges", "method": {"name": "r²SCAN, with Bader's analysis of the density", "program": "our DFT code", "known_error": "In our tests on over 100 crystals, our DFT code's and VASP's mean charges of an element differed by 0.01 e in the median, and by about 0.3 e at most, in perchlorates, where our DFT code's match a calculation with all the electrons."}, "notes": ["Sites are numbered by element in the order of the structure's list, and are given only where an element's atoms differ by 0.05 e or more.", "A Bader charge is not an oxidation state: in a salt it's usually smaller, and in an alloy it also counts how the atoms share the space.", "Our own script averages the atoms' charges, and gives any maximum of the density on a bond between two like atoms of a non-metal or metalloid to those atoms.", "The remaining notes are on the crystal's structure and ground state.", "The gap in r²SCAN is typically 20 to 30% too narrow, by our tests."], "values": {"mean_charges_e": {"K": 0.88, "Nb": 2.89, "O": -1.16}, "charges_of_unlike_sites_e": {"Nb1": 2.98, "Nb2": 2.83, "Nb3": 2.89, "Nb4": 2.91, "Nb5": 2.84, "Nb6": 2.86, "Nb7": 2.93, "O1": -1.12, "O2": -1.14, "O3": -1.24, "O4": -1.24, "O5": -1.22, "O6": -1.09, "O7": -1.23, "O8": -1.13, "O9": -1.12, "O10": -1.29, "O11": -1.13, "O12": -1.14, "O13": -1.1, "O14": -1.11, "O15": -1.22, "O16": -1.11, "O17": -1.11}, "mean_basin_volumes_Å3": {"K": 20.6, "Nb": 9.4, "O": 15.4}}, "structure": {"cell": {"a": 22.685, "b": 3.823, "c": 15.42, "beta": 90.95}, "sites": [["K", "2a", 0, 0, 0], ["Nb", "2d", 0, 0.5, 0.5], ["Nb", "4i", 0.2078, 0, 0.1278], ["Nb", "4i", 0.276, 0, 0.3618], ["Nb", "4i", 0.3438, 0, 0.5929], ["Nb", "4i", 0.3613, 0, 0.0312], ["Nb", "4i", 0.4112, 0, 0.8208], ["Nb", "4i", 0.4307, 0, 0.2707], ["O", "2c", 0, 0, 0.5], ["O", "4i", 0.0699, 0, 0.7478], ["O", "4i", 0.1118, 0, 0.1668], ["O", "4i", 0.154, 0, 0.9977], ["O", "4i", 0.1804, 0, 0.4016], ["O", "4i", 0.2339, 0, 0.2368], ["O", "4i", 0.2483, 0, 0.6373], ["O", "4i", 0.2768, 0, 0.0689], ["O", "4i", 0.3047, 0, 0.4729], ["O", "4i", 0.3166, 0, 0.8863], ["O", "4i", 0.3477, 0, 0.3049], ["O", "4i", 0.3696, 0, 0.7108], ["O", "4i", 0.4013, 0, 0.1307], ["O", "4i", 0.4176, 0, 0.5472], ["O", "4i", 0.4259, 0, 0.9497], ["O", "4i", 0.4655, 0, 0.3794], ["O", "4i", 0.4869, 0, 0.7902]], "relaxed_in": "r²SCAN", "starting_structure": "a calculated one from the Materials Cloud three-dimensional crystals database, as copied in the data set Massive Atomic Diversity"}, "ground_state": {"method": "r²SCAN", "program": "our DFT code", "energy_above_hull_meV_per_atom": 4, "magnetic_order": "none"}, "notes_on_the_results": {"notes": ["The basins leave out 3% of the cell, where the density is under 0.001 electrons per bohr³."]}, "run_times": {"this_property": ["Our DFT code, r²SCAN single point with Bader charges (47 atoms, 80 k-points): 48 s on 16 vCPUs (AMD EPYC)."]}}